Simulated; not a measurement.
{"formula": "ScZr2In", "space_group": "I4/mmm", "property": "optical response and colour of a metal", "method": {"name": "r²SCAN", "program": "dft", "known_error": "In our tests on 21 metals, its reflectance near 633 nm missed the measured one by 4 percentage points in the median, but by 19 to 28 in copper, TiN and AuAl₂, and in an earlier test by 38 in VN."}, "notes": ["The spectrum is that of independent particles, without local fields or spin–orbit coupling. The free electrons' damping isn't calculated, but taken as 0.1 eV. The transitions between bands are smeared by 0.1 eV, and their lifetimes, which would smooth peaks and dips, are left out.", "A reflectance is a flat surface's at normal incidence, and the colour is that of its mirror reflection in daylight. They and ε are means over polarisations. The film is free-standing and has that mean ε, and the sunlight is AM1.5G. The sphere is far smaller than the wavelength, and a value for a range is a mean over photon energy.", "These are the figures of the magnetic order that is given, and can change much with that order. The plasma energy and colour can be far off if the moments are false.", "The lowest plasmon is taken as the first energy at which ε₁ rises through zero with an ε₂ under 2, or under 5 if that zero is sharp. The strongest peak of energy loss can lie far higher. Over 8 eV ε₁ often grazes zero, so the plasmon can be many eV wide, and another zero could have counted. Its energy hasn't been tested against measurement."], "caution": "The crystal's structure or ground state is in some doubt; see the notes after the results.", "values": {"unscreened_plasma_energy_of_free_electrons_eV": 3.36, "least_unscreened_plasma_energy_over_polarisations_eV": 2.19, "polarisation_of_plasmon_and_onset": "across c", "lowest_plasmon_eV": 15.03, "interband_onset_eV": null, "reflectance_percent": {"450 nm": 57, "550 nm": 55, "633 nm": 60, "650 nm": 60}, "permittivity_at_633_nm": {"ε1": -2.9, "ε2": 26}, "interband_ε2": {"0.5 eV": 59, "0.75 eV": 37, "1 eV": 33, "1.25 eV": 32, "1.5 eV": 26, "2 eV": 24, "3 eV": 14, "5 eV": 6.4}, "plasmonic_quality_−ε1/ε2_at_633_nm": 0.11, "colour_CIELAB": {"L*": 80, "a*": 4, "b*": 1, "C*": 4}, "sunlight_absorbed_by_an_opaque_piece_percent": 41, "daylight_through_a_10_nm_film_percent": 22, "width_of_hyperbolic_range_eV": 0.0, "absorption_of_a_small_sphere_in_water_um2_per_um3": {"400 to 700 nm": 15, "700 to 1350 nm": 4.5}, "mean_interband_ε2_from_800_to_2500_nm": 35}, "structure": {"cell": {"a": 4.367, "c": 9.447}, "sites": [["Sc", "2a", 0, 0, 0], ["Zr", "4d", 0, 0.5, 0.25], ["In", "2b", 0, 0, 0.5]], "relaxed_in": "r²SCAN", "starting_structure": "a calculated one from the Alexandria database"}, "ground_state": {"method": "r²SCAN", "program": "dft", "energy_above_hull_meV_per_atom": 30, "magnetic_order": "antiferromagnetic"}, "notes_on_the_results": {"notes": ["The free electrons' plasma energy is 3.36 eV (3.8 across c and 2.2 along c). The plasmon is given for light polarised across c, where the crystal conducts best. That polarisation's ε₁ first rises through zero at 0.99 eV, but with an ε₂ of 34 that is too damped to count as a plasmon. The lowest zero that is sharp, or has little loss, is the plasmon at 15.03 eV.", "Up to 8 eV, the mean ε₂ of the transitions between bands has a local peak of 8.4 at 6.4 eV. For light polarised across c, the ε₂ of the transitions between bands is already over 1 at 0.3 eV, the lowest energy that is looked at, so no onset is given. A clear window, in which it stays under 1 just above the plasmon, is looked for only where the plasmon lies under 5 eV.", "At 633 nm, by axis, ε is −5.6 + 22i across c and 2.5 + 33i along c.", "The absorption of a small sphere of it in water has no strong, clear peak between 0.5 and 5 eV, but rises to 79 μm² per μm³ by 5 eV. The sphere's plasmon needs ε₁ near −3.5 and a small ε₂.", "From 1.19 eV to 2.03 eV, ε₁ is negative for one polarisation and positive for another, and that is the widest of several such stretches. But to count as hyperbolic it has to be larger in size than ε₂ in both, and no such range is 0.05 eV wide. Within that stretch it comes nearest at 1.89 eV, where ε is −4.6 + 24i across c and 6.1 + 34i along c.", "The remaining notes are on the crystal's structure and ground state.", "DFT often gives a metal weak moments that the real one lacks, so this one's may not be real."]}, "run_times": {"this_property": ["r²SCAN single point with independent-particle optics (8 atoms, 1,600 k-points, 82 empty bands, spin-polarised): 22 min on 16 vCPUs (AMD EPYC)."]}}